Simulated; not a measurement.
{"series": "the step Si–Si + NH₃ → Si–NH₂ + H–Si, at the O vacancy of amorphous SiO₂ in a stack of SiO₂ on the polar faces of 4H-SiC, by its depth at interface 1, the Si face, (0001), of 4H-SiC under SiO₂", "what_changes": "its depth, and with it the local bonds and strain, which differ from site to site", "about": "These values are gathered from the members' own records, and the series may have further members that aren't given here. A pair of members is compared in the methods that have both. The methods disagree on it if two put it in opposite orders, each by more than any stated margin, and it's otherwise too close to tell if one is within that margin. Signs are counted likewise. A percentage is null where the mean size is within the margin. Agreement between methods doesn't show that they're right.", "quantities": [{"quantity": "the barrier from the start, in eV", "methods_and_checks": ["Plane-wave PAW DFT, with waves that fade out about a cutoff of 510 eV and end at 561, the one k-point (¼, ¼, ¼) and 0.01 eV of Gaussian smearing. A learned potential proposed each route, and r²SCAN and HSE06 each relaxed its ends and its elastic band, unless a member's note says otherwise. The other hybrids are single points on HSE06's path, and the other functionals on r²SCAN's. Each member has its own lowest route, so the partner atoms can differ, as well as what the series changes. A route has a start and an end. Each is this route's own local minimum, with the reactants or the products side by side, and their lowest form can lie well under it. A site alone was relaxed once from the clean stack's structure, with no search for lower forms. Against 10 measured activation energies of H₂'s reaction with dangling bonds and of the H's loss, with zero-point terms, HSE06 was 0.35 eV off on average (16% of their size). That missed our marks, but beat predicting no change between like cases. The others' mean misses were: HISS 0.36 eV (17%), r²SCAN 0.39 eV (18%). At the Si and Ge of a channel, its barriers counted from H₂ in the gas were on average 0.33 eV too low (21%), and its energies to free an H atom 0.48 eV too high (18%). Some of the measured barriers count from H₂ dissolved in the oxide, which could move that first error by 0.1 eV (6%) either way. Those are all in Si, SiGe, SiC or SiO₂, and no other material's, passivant's or step's energy was checked."], "members": [{"member": "at a depth of 3.1 Å (O278, which was bonded to four O)", "note": "In HSE06 and r²SCAN the step between the relaxed ends differs from its name, as Si200–N283 is bonded at both ends. In HSE06 and r²SCAN the program warned that an end may lie above its minimum, which would make the barrier from it too low. In r²SCAN another route's start, with the reactants placed otherwise, lies 0.37 eV under this one's, so the barrier from there is that much higher. In r²SCAN another route's end, with the products placed otherwise, lies 0.12 eV under this one's, so the barrier from there is that much higher.", "HSE06": 1.1, "HISS": 1.15, "r²SCAN": 1.11, "r²SCAN+rVV10": 1.09, "RPBE": 1.16}, {"member": "at a depth of 3.5 Å (O232, which was bonded to four O)", "note": "In HSE06 and r²SCAN the step between the relaxed ends differs from its name, as Si201–N283 also breaks and Si215–N283 also forms. In HSE06 the path passes a well of at least 0.60 eV, so it is more than one step, and only one of its tops was climbed. In r²SCAN the path passes a well of at least 0.22 eV, so it is more than one step, and only one of its tops was climbed.", "HSE06": 3.77, "HISS": 3.86, "r²SCAN": 3.76, "r²SCAN+rVV10": 3.75, "RPBE": 3.81}, {"member": "at a depth of 5.2 Å (O221, which was bonded to four O)", "note": "In HSE06 and r²SCAN the program warned that an end may lie above its minimum, which would make the barrier from it too low. In HSE06 the path dips at least 0.16 eV under its start on that side of the top, so the barrier from that dip is higher. In r²SCAN the path passes a well of at least 0.36 eV, so it is more than one step, and only one of its tops was climbed. In r²SCAN the path dips at least 0.36 eV under its start on that side of the top, so the barrier from that dip is higher. In r²SCAN another route's start, with the reactants placed otherwise, lies 0.10 eV under this one's, so the barrier from there is that much higher.", "HSE06": 0.73, "HISS": 0.69, "r²SCAN": 0.76, "r²SCAN+rVV10": 0.72, "RPBE": 1.18}], "agreement": {"margin": 0.05, "all methods": {"on_each_member's_sign": {"agree": 3, "disagree": 0}, "on_each_pair's_order": {"agree": 2, "disagree": 0, "too_close_to_tell": 1}}, "HISS against HSE06": {"on_each_member's_sign": {"agree": 3, "disagree": 0}, "on_each_pair's_order": {"agree": 3, "disagree": 0}, "mean_difference": 0.0333, "mean_absolute_difference_as_percent_of_the_mean_size": 3.2, "mean_absolute_difference_in_changes_between_members_as_percent_of_their_mean_size": 4.3}, "r²SCAN against HSE06": {"on_each_member's_sign": {"agree": 3, "disagree": 0}, "on_each_pair's_order": {"agree": 3, "disagree": 0}, "mean_difference": 0.01, "mean_absolute_difference_as_percent_of_the_mean_size": 0.9, "mean_absolute_difference_in_changes_between_members_as_percent_of_their_mean_size": 1.3}, "r²SCAN+rVV10 against HSE06": {"on_each_member's_sign": {"agree": 3, "disagree": 0}, "on_each_pair's_order": {"agree": 3, "disagree": 0}, "mean_difference": -0.0133, "mean_absolute_difference_as_percent_of_the_mean_size": 0.7, "mean_absolute_difference_in_changes_between_members_as_percent_of_their_mean_size": 0.3}, "RPBE against HSE06": {"on_each_member's_sign": {"agree": 3, "disagree": 0}, "on_each_pair's_order": {"agree": 2, "disagree": 0, "too_close_to_tell": 1}, "mean_difference": 0.183, "mean_absolute_difference_as_percent_of_the_mean_size": 9.8, "mean_absolute_difference_in_changes_between_members_as_percent_of_their_mean_size": 13.5}}}, {"quantity": "the reverse barrier, in eV", "methods_and_checks": ["Plane-wave PAW DFT, with waves that fade out about a cutoff of 510 eV and end at 561, the one k-point (¼, ¼, ¼) and 0.01 eV of Gaussian smearing. A learned potential proposed each route, and r²SCAN and HSE06 each relaxed its ends and its elastic band, unless a member's note says otherwise. The other hybrids are single points on HSE06's path, and the other functionals on r²SCAN's. Each member has its own lowest route, so the partner atoms can differ, as well as what the series changes. A route has a start and an end. Each is this route's own local minimum, with the reactants or the products side by side, and their lowest form can lie well under it. A site alone was relaxed once from the clean stack's structure, with no search for lower forms. Against 10 measured activation energies of H₂'s reaction with dangling bonds and of the H's loss, with zero-point terms, HSE06 was 0.35 eV off on average (16% of their size). That missed our marks, but beat predicting no change between like cases. The others' mean misses were: HISS 0.36 eV (17%), r²SCAN 0.39 eV (18%). At the Si and Ge of a channel, its barriers counted from H₂ in the gas were on average 0.33 eV too low (21%), and its energies to free an H atom 0.48 eV too high (18%). Some of the measured barriers count from H₂ dissolved in the oxide, which could move that first error by 0.1 eV (6%) either way. Those are all in Si, SiGe, SiC or SiO₂, and no other material's, passivant's or step's energy was checked."], "members": [{"member": "at a depth of 3.1 Å (O278, which was bonded to four O)", "note": "In HSE06 and r²SCAN the step between the relaxed ends differs from its name, as Si200–N283 is bonded at both ends. In HSE06 and r²SCAN the program warned that an end may lie above its minimum, which would make the barrier from it too low. In r²SCAN another route's start, with the reactants placed otherwise, lies 0.37 eV under this one's, so the barrier from there is that much higher. In r²SCAN another route's end, with the products placed otherwise, lies 0.12 eV under this one's, so the barrier from there is that much higher.", "HSE06": 1.89, "HISS": 2.05, "r²SCAN": 2.01, "r²SCAN+rVV10": 1.98, "RPBE": 1.99}, {"member": "at a depth of 3.5 Å (O232, which was bonded to four O)", "note": "In HSE06 and r²SCAN the step between the relaxed ends differs from its name, as Si201–N283 also breaks and Si215–N283 also forms. In HSE06 the path passes a well of at least 0.60 eV, so it is more than one step, and only one of its tops was climbed. In r²SCAN the path passes a well of at least 0.22 eV, so it is more than one step, and only one of its tops was climbed.", "HSE06": 4.14, "HISS": 4.45, "r²SCAN": 4.18, "r²SCAN+rVV10": 4.16, "RPBE": 3.72}, {"member": "at a depth of 5.2 Å (O221, which was bonded to four O)", "note": "In HSE06 and r²SCAN the program warned that an end may lie above its minimum, which would make the barrier from it too low. In HSE06 the path dips at least 0.16 eV under its start on that side of the top, so the barrier from that dip is higher. In r²SCAN the path passes a well of at least 0.36 eV, so it is more than one step, and only one of its tops was climbed. In r²SCAN the path dips at least 0.36 eV under its start on that side of the top, so the barrier from that dip is higher. In r²SCAN another route's start, with the reactants placed otherwise, lies 0.10 eV under this one's, so the barrier from there is that much higher.", "HSE06": 2.3, "HISS": 2.55, "r²SCAN": 2.35, "r²SCAN+rVV10": 2.3, "RPBE": 2.11}], "agreement": {"margin": 0.05, "all methods": {"on_each_member's_sign": {"agree": 3, "disagree": 0}, "on_each_pair's_order": {"agree": 3, "disagree": 0}}, "HISS against HSE06": {"on_each_member's_sign": {"agree": 3, "disagree": 0}, "on_each_pair's_order": {"agree": 3, "disagree": 0}, "mean_difference": 0.24, "mean_absolute_difference_as_percent_of_the_mean_size": 8.6, "mean_absolute_difference_in_changes_between_members_as_percent_of_their_mean_size": 6.7}, "r²SCAN against HSE06": {"on_each_member's_sign": {"agree": 3, "disagree": 0}, "on_each_pair's_order": {"agree": 3, "disagree": 0}, "mean_difference": 0.07, "mean_absolute_difference_as_percent_of_the_mean_size": 2.5, "mean_absolute_difference_in_changes_between_members_as_percent_of_their_mean_size": 3.6}, "r²SCAN+rVV10 against HSE06": {"on_each_member's_sign": {"agree": 3, "disagree": 0}, "on_each_pair's_order": {"agree": 3, "disagree": 0}, "mean_difference": 0.0367, "mean_absolute_difference_as_percent_of_the_mean_size": 1.3, "mean_absolute_difference_in_changes_between_members_as_percent_of_their_mean_size": 4.0}, "RPBE against HSE06": {"on_each_member's_sign": {"agree": 3, "disagree": 0}, "on_each_pair's_order": {"agree": 3, "disagree": 0}, "mean_difference": -0.17, "mean_absolute_difference_as_percent_of_the_mean_size": 8.5, "mean_absolute_difference_in_changes_between_members_as_percent_of_their_mean_size": 23.1}}}, {"quantity": "the reaction energy, in eV", "methods_and_checks": ["Plane-wave PAW DFT, with waves that fade out about a cutoff of 510 eV and end at 561, the one k-point (¼, ¼, ¼) and 0.01 eV of Gaussian smearing. A learned potential proposed each route, and r²SCAN and HSE06 each relaxed its ends and its elastic band, unless a member's note says otherwise. The other hybrids are single points on HSE06's path, and the other functionals on r²SCAN's. Each member has its own lowest route, so the partner atoms can differ, as well as what the series changes. A route has a start and an end. Each is this route's own local minimum, with the reactants or the products side by side, and their lowest form can lie well under it. A site alone was relaxed once from the clean stack's structure, with no search for lower forms. Against 10 measured activation energies of H₂'s reaction with dangling bonds and of the H's loss, with zero-point terms, HSE06 was 0.35 eV off on average (16% of their size). That missed our marks, but beat predicting no change between like cases. The others' mean misses were: HISS 0.36 eV (17%), r²SCAN 0.39 eV (18%). At the Si and Ge of a channel, its barriers counted from H₂ in the gas were on average 0.33 eV too low (21%), and its energies to free an H atom 0.48 eV too high (18%). Some of the measured barriers count from H₂ dissolved in the oxide, which could move that first error by 0.1 eV (6%) either way. Those are all in Si, SiGe, SiC or SiO₂, and no other material's, passivant's or step's energy was checked."], "members": [{"member": "at a depth of 3.1 Å (O278, which was bonded to four O)", "note": "In HSE06 and r²SCAN the step between the relaxed ends differs from its name, as Si200–N283 is bonded at both ends. In HSE06 and r²SCAN the program warned that an end may lie above its minimum, which would make the barrier from it too low. In r²SCAN another route's start, with the reactants placed otherwise, lies 0.37 eV under this one's, so the barrier from there is that much higher. In r²SCAN another route's end, with the products placed otherwise, lies 0.12 eV under this one's, so the barrier from there is that much higher.", "HSE06": -0.79, "HISS": -0.9, "r²SCAN": -0.9, "r²SCAN+rVV10": -0.89, "RPBE": -0.83}, {"member": "at a depth of 3.5 Å (O232, which was bonded to four O)", "note": "In HSE06 and r²SCAN the step between the relaxed ends differs from its name, as Si201–N283 also breaks and Si215–N283 also forms. In HSE06 the path passes a well of at least 0.60 eV, so it is more than one step, and only one of its tops was climbed. In r²SCAN the path passes a well of at least 0.22 eV, so it is more than one step, and only one of its tops was climbed.", "HSE06": -0.37, "HISS": -0.59, "r²SCAN": -0.42, "r²SCAN+rVV10": -0.4, "RPBE": 0.09}, {"member": "at a depth of 5.2 Å (O221, which was bonded to four O)", "note": "In HSE06 and r²SCAN the program warned that an end may lie above its minimum, which would make the barrier from it too low. In HSE06 the path dips at least 0.16 eV under its start on that side of the top, so the barrier from that dip is higher. In r²SCAN the path passes a well of at least 0.36 eV, so it is more than one step, and only one of its tops was climbed. In r²SCAN the path dips at least 0.36 eV under its start on that side of the top, so the barrier from that dip is higher. In r²SCAN another route's start, with the reactants placed otherwise, lies 0.10 eV under this one's, so the barrier from there is that much higher.", "HSE06": -1.57, "HISS": -1.86, "r²SCAN": -1.59, "r²SCAN+rVV10": -1.58, "RPBE": -0.93}], "agreement": {"margin": 0.05, "all methods": {"on_each_member's_sign": {"agree": 2, "disagree": 1}, "on_each_pair's_order": {"agree": 3, "disagree": 0}}, "HISS against HSE06": {"on_each_member's_sign": {"agree": 3, "disagree": 0}, "on_each_pair's_order": {"agree": 3, "disagree": 0}, "mean_difference": -0.207, "mean_absolute_difference_as_percent_of_the_mean_size": 22.7, "mean_absolute_difference_in_changes_between_members_as_percent_of_their_mean_size": 15.0}, "r²SCAN against HSE06": {"on_each_member's_sign": {"agree": 3, "disagree": 0}, "on_each_pair's_order": {"agree": 3, "disagree": 0}, "mean_difference": -0.06, "mean_absolute_difference_as_percent_of_the_mean_size": 6.6, "mean_absolute_difference_in_changes_between_members_as_percent_of_their_mean_size": 7.5}, "r²SCAN+rVV10 against HSE06": {"on_each_member's_sign": {"agree": 3, "disagree": 0}, "on_each_pair's_order": {"agree": 3, "disagree": 0}, "mean_difference": -0.0467, "mean_absolute_difference_as_percent_of_the_mean_size": 5.1, "mean_absolute_difference_in_changes_between_members_as_percent_of_their_mean_size": 7.5}, "RPBE against HSE06": {"on_each_member's_sign": {"agree": 2, "disagree": 1}, "on_each_pair's_order": {"agree": 3, "disagree": 0}, "mean_difference": 0.353, "mean_absolute_difference_as_percent_of_the_mean_size": 41.8, "mean_absolute_difference_in_changes_between_members_as_percent_of_their_mean_size": 56.7}}}, {"quantity": "the top's height over the separated reactants, with the site neutral, any molecule in the gas and any carrier at the band edge of 4H-SiC, in eV", "methods_and_checks": ["Plane-wave PAW DFT, with waves that fade out about a cutoff of 510 eV and end at 561, the one k-point (¼, ¼, ¼) and 0.01 eV of Gaussian smearing. A learned potential proposed each route, and r²SCAN and HSE06 each relaxed its ends and its elastic band, unless a member's note says otherwise. The other hybrids are single points on HSE06's path, and the other functionals on r²SCAN's. Each member has its own lowest route, so the partner atoms can differ, as well as what the series changes. A route has a start and an end. Each is this route's own local minimum, with the reactants or the products side by side, and their lowest form can lie well under it. A site alone was relaxed once from the clean stack's structure, with no search for lower forms. Against 10 measured activation energies of H₂'s reaction with dangling bonds and of the H's loss, with zero-point terms, HSE06 was 0.35 eV off on average (16% of their size). That missed our marks, but beat predicting no change between like cases. The others' mean misses were: HISS 0.36 eV (17%), r²SCAN 0.39 eV (18%). At the Si and Ge of a channel, its barriers counted from H₂ in the gas were on average 0.33 eV too low (21%), and its energies to free an H atom 0.48 eV too high (18%). Some of the measured barriers count from H₂ dissolved in the oxide, which could move that first error by 0.1 eV (6%) either way. Those are all in Si, SiGe, SiC or SiO₂, and no other material's, passivant's or step's energy was checked."], "members": [{"member": "at a depth of 3.1 Å (O278, which was bonded to four O)", "note": "In HSE06 and r²SCAN the step between the relaxed ends differs from its name, as Si200–N283 is bonded at both ends. In HSE06 and r²SCAN the program warned that an end may lie above its minimum, which would make the barrier from it too low. In r²SCAN another route's start, with the reactants placed otherwise, lies 0.37 eV under this one's, so the barrier from there is that much higher. In r²SCAN another route's end, with the products placed otherwise, lies 0.12 eV under this one's, so the barrier from there is that much higher.", "HSE06": 1.98, "HISS": 1.98, "r²SCAN": 1.77, "r²SCAN+rVV10": 1.47, "RPBE": 2.65}, {"member": "at a depth of 3.5 Å (O232, which was bonded to four O)", "note": "In HSE06 and r²SCAN the step between the relaxed ends differs from its name, as Si201–N283 also breaks and Si215–N283 also forms. In HSE06 the path passes a well of at least 0.60 eV, so it is more than one step, and only one of its tops was climbed. In r²SCAN the path passes a well of at least 0.22 eV, so it is more than one step, and only one of its tops was climbed.", "HSE06": 3.36, "HISS": 3.37, "r²SCAN": 3.14, "r²SCAN+rVV10": 2.86, "RPBE": 4.0}, {"member": "at a depth of 5.2 Å (O221, which was bonded to four O)", "note": "In HSE06 and r²SCAN the program warned that an end may lie above its minimum, which would make the barrier from it too low. In HSE06 the path dips at least 0.16 eV under its start on that side of the top, so the barrier from that dip is higher. In r²SCAN the path passes a well of at least 0.36 eV, so it is more than one step, and only one of its tops was climbed. In r²SCAN the path dips at least 0.36 eV under its start on that side of the top, so the barrier from that dip is higher. In r²SCAN another route's start, with the reactants placed otherwise, lies 0.10 eV under this one's, so the barrier from there is that much higher.", "HSE06": 1.03, "HISS": 0.92, "r²SCAN": 0.86, "r²SCAN+rVV10": 0.58, "RPBE": 1.9}], "agreement": {"margin": 0.05, "all methods": {"on_each_member's_sign": {"agree": 3, "disagree": 0}, "on_each_pair's_order": {"agree": 3, "disagree": 0}}, "HISS against HSE06": {"on_each_member's_sign": {"agree": 3, "disagree": 0}, "on_each_pair's_order": {"agree": 3, "disagree": 0}, "mean_difference": -0.0333, "mean_absolute_difference_as_percent_of_the_mean_size": 1.9, "mean_absolute_difference_in_changes_between_members_as_percent_of_their_mean_size": 5.2}, "r²SCAN against HSE06": {"on_each_member's_sign": {"agree": 3, "disagree": 0}, "on_each_pair's_order": {"agree": 3, "disagree": 0}, "mean_difference": -0.2, "mean_absolute_difference_as_percent_of_the_mean_size": 9.4, "mean_absolute_difference_in_changes_between_members_as_percent_of_their_mean_size": 2.1}, "r²SCAN+rVV10 against HSE06": {"on_each_member's_sign": {"agree": 3, "disagree": 0}, "on_each_pair's_order": {"agree": 3, "disagree": 0}, "mean_difference": -0.487, "mean_absolute_difference_as_percent_of_the_mean_size": 22.9, "mean_absolute_difference_in_changes_between_members_as_percent_of_their_mean_size": 2.6}, "RPBE against HSE06": {"on_each_member's_sign": {"agree": 3, "disagree": 0}, "on_each_pair's_order": {"agree": 3, "disagree": 0}, "mean_difference": 0.727, "mean_absolute_difference_as_percent_of_the_mean_size": 34.2, "mean_absolute_difference_in_changes_between_members_as_percent_of_their_mean_size": 9.9}}}]}